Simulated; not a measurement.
{"formula": "SrAu5Ge2", "space_group": "Immm", "property": "electric field gradients and quadrupole couplings", "method": {"name": "r²SCAN", "program": "dft", "known_error": "These runs use's own PAW data, which differ from the ground state's."}, "notes": ["The gradients are for atoms at rest. Vzz is the tensor's principal value of largest size. A coupling is the size of eQVzz/h, for the isotope's tabulated quadrupole moment Q (Stone, IAEA, INDC(NDS)-0833, 2021). A site's number counts its element's sites in the structure's order.", "Spin–orbit coupling is left out, which can move the gradients at and beside Au. In our tests it moved some heavy elements' by next to nothing, and Bi's in Bi₂Se₃ by over half."], "caution": "Some of these results are doubtful; see the notes after them.", "structure": {"cell": {"a": 4.449, "b": 7.242, "c": 10.236}, "sites": [["Sr", "2a", 0, 0, 0], ["Au", "2d", 0.5, 0, 0.5], ["Au", "8l", 0, 0.1957, 0.3601], ["Ge", "4j", 0.5, 0, 0.2524]], "relaxed_in": "r²SCAN", "starting_structure": "a calculated one from the Alexandria database"}, "values": {"sites": {"Sr": {"Vzz_1e21_V_per_m2": 2.95, "asymmetry": 0.41, "isotope": "87Sr", "quadrupole_coupling_size_MHz": 21.8, "highest_NQR_line_MHz": 3.58}, "Au1": {"Vzz_1e21_V_per_m2": 22.9, "asymmetry": 0.71, "Vzz_axis": "along b", "isotope": "197Au", "quadrupole_coupling_size_MHz": 303, "highest_NQR_line_MHz": 164}, "Au2": {"Vzz_1e21_V_per_m2": -13.9, "asymmetry": 0.04, "Vzz_axis": "at 19° to its shortest bond (to Ge)", "isotope": "197Au", "quadrupole_coupling_size_MHz": 184, "highest_NQR_line_MHz": 92.0}, "Ge": {"Vzz_1e21_V_per_m2": 8.65, "asymmetry": 0.52, "isotope": "73Ge", "quadrupole_coupling_size_MHz": 41.0, "highest_NQR_line_MHz": 6.68}}}, "ground_state": {"method": "r²SCAN", "program": "dft", "energy_above_hull_meV_per_atom": 46, "magnetic_order": "none"}, "notes_on_the_results": {"notes": ["By Löwdin's projections in the DFT code, Au1's d orbitals hold 9.68 electrons, and dxy + dx²−y² − (dxz + dyz)/2 − dz² is −0.08, with z along the axis of Vzz; Au2's d orbitals hold 9.67 electrons, and dxy + dx²−y² − (dxz + dyz)/2 − dz² is +0.07, with z along the axis of Vzz. These counts move charge from anions to cations, so they compare only between sites with like neighbours, and to about 0.03 electron. A positive imbalance makes Vzz more positive, but uneven p orbitals, which aren't counted, often outweigh it.", "The gradient at Au1 and Au2 is less sure than the known error says. Those of linear gold(I) were 11 to 38% too small, and those of square-planar gold(III) up to 1.9 mm/s off, most of all where the measured one is near zero.", "At Sr and Ge, a coarser mesh of k-points may change the gradient by up to a quarter, or by 0.04 × 10²¹ V/m² where it is small."]}, "run_times": {"this_property": ["r²SCAN single point with electric field gradients (8 atoms, 2,304 k-points): 1.9 min on 4 vCPUs (Intel Xeon).", "r²SCAN single point with electric field gradients on a coarser k-mesh as a check (8 atoms, 1,215 k-points): 91 s on 4 vCPUs (Intel Xeon).", "r²SCAN single point (8 atoms, 576 k-points): 31 s on 4 vCPUs (AMD EPYC).", "Together these used 16 vCPU-minutes."]}}